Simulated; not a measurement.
{"formula": "AgMnIrCl6", "space_group": "P-31c", "property": "band gap", "method": {"name": "HSE06, without phonons or spin–orbit coupling, but for the values that name the coupling", "program": "dft", "known_error": "In our tests on 44 magnetic insulators of 3d metals, HSE06 missed the measured gap, mostly an edge of absorption, by 0.7 eV on average, and was usually too wide."}, "notes": ["HSE06's band edges were sought on its k-mesh, at points where the ground state's bands lie at or near their edges, and where its own levels pointed to a narrower gap. So a place that symmetry doesn't fix is usually taken from those bands, and is only rough.", "Excitations within a partly filled d shell can absorb light far below this gap.", "That is with the moments along c, and is only an estimate, since a magnet's band edges may be other states in the two methods.", "Coordinates of k are in the reciprocal axes of the conventional cell.", "The remaining notes are on the crystal's structure and ground state.", "r²SCAN+U can choose the wrong magnetic order, or give one to a crystal that really has none."], "caution": "The crystal's structure or ground state is in some doubt; see the notes after the results.", "structure": {"cell": {"a": 6.306, "c": 11.825}, "sites": [["Ag", "2b", 0, 0, 0], ["Mn", "2c", "1/3", "2/3", 0.25], ["Ir", "2d", "2/3", "1/3", 0.25], ["Cl", "12i", 0.0217, 0.3675, 0.6346]], "relaxed_in": "r²SCAN+U (U = 1.7 eV on Mn)", "starting_structure": "a calculated one from the Alexandria database"}, "values": {"band_gap_eV": 3.28, "gap_type": "indirect, but nearly direct", "valence_top_at": "near k = (0, 0, 0.05)", "conduction_bottom_at": "near k = (0.46, −0.21, 0.34)", "least_direct_gap_eV": 3.3, "least_direct_gap_at": "near k = (0.47, −0.21, 0.41)", "band_gap_with_spin_orbit_eV": 3.16, "sizes_of_the_largest_moments_within_atomic_spheres_μB": {"Mn": 4.5}}, "ground_state": {"method": "r²SCAN+U", "program": "dft", "energy_above_hull_meV_per_atom": 15, "band_gap_eV": 2.14, "band_gap_with_spin_orbit_eV": 2.02, "magnetic_order": "antiferromagnetic", "kind_of_order_is_decided_in_this_method": false}, "notes_on_the_results": {"notes": ["The gap with spin–orbit coupling is HSE06's, less the 0.12 eV that the coupling takes from the gap in r²SCAN+U on this structure.", "The remaining notes are on the crystal's structure and ground state.", "The magnetic order is undecided, since the lowest states are too close to rank with confidence.", "The gap depends on the order: in r²SCAN+U and on the same k-points, another state, with a net moment of 5.0 μB per formula unit, has a gap that is 0.11 eV narrower."]}, "run_times": {"this_property": ["HSE06 single point with band energies (18 atoms, 32 k-points, bands at 4 k-points, spin-polarised): 3.6 min on 16 vCPUs (Intel Xeon)."]}}